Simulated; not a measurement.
{"series": "Responses to fields and strains: Fluorite oxides with 1 Y on cation sites, 1 Gd on cation sites and 1 anion vacancy, in a cell of 32 formula units, stress-free", "what_changes": "the host", "about": "These values are gathered from the members' own records, and the series may have further members that aren't given here. A pair of members is compared in the methods that have both. The methods disagree on it if two put it in opposite orders, each by more than any stated margin, and it's otherwise too close to tell if one is within that margin. Signs are counted likewise. A percentage is null where the mean size is within the margin. Agreement between methods doesn't show that they're right.", "quantities": [{"quantity": "the polar phase's mean static permittivity", "methods_and_checks": ["DFT, for one domain at 0 K, from structures that the learned potential PET-MAD proposed. Each functional has its own relaxations. Against measurements, the static permittivity of stress-free cells in r²SCAN+rVV10 had errors of −31 to +145% (8 values) in HfO2 and its alloys and −11 to +27% (6 values) in ZrO2 and its alloys."], "members": [{"member": "Hf0.5Zr0.5O2", "r²SCAN+rVV10": 22.9, "r²SCAN": 23.7, "PBEsol": 24.3, "LDA": 22.9, "HSE06": 22.8}, {"member": "HfO2", "r²SCAN+rVV10": 21.1, "r²SCAN": 21.8, "PBEsol": 22.4, "LDA": 21.3, "HSE06": 21.0}, {"member": "ZrO2", "r²SCAN+rVV10": 25.3, "r²SCAN": 26.1, "PBEsol": 26.6, "LDA": 25.0, "HSE06": 25.1}], "agreement": {"margin": 0.2, "all methods": {"on_each_member's_sign": {"agree": 3, "disagree": 0}, "on_each_pair's_order": {"agree": 3, "disagree": 0}}, "r²SCAN against r²SCAN+rVV10": {"on_each_member's_sign": {"agree": 3, "disagree": 0}, "on_each_pair's_order": {"agree": 3, "disagree": 0}, "mean_difference": 0.767, "mean_absolute_difference_as_percent_of_the_mean_size": 3.3, "mean_absolute_difference_in_changes_between_members_as_percent_of_their_mean_size": 2.4}, "PBEsol against r²SCAN+rVV10": {"on_each_member's_sign": {"agree": 3, "disagree": 0}, "on_each_pair's_order": {"agree": 3, "disagree": 0}, "mean_difference": 1.33, "mean_absolute_difference_as_percent_of_the_mean_size": 5.8, "mean_absolute_difference_in_changes_between_members_as_percent_of_their_mean_size": 2.4}, "LDA against r²SCAN+rVV10": {"on_each_member's_sign": {"agree": 3, "disagree": 0}, "on_each_pair's_order": {"agree": 3, "disagree": 0}, "mean_difference": -0.0333, "mean_absolute_difference_as_percent_of_the_mean_size": 0.7, "mean_absolute_difference_in_changes_between_members_as_percent_of_their_mean_size": 11.9}, "HSE06 against r²SCAN+rVV10": {"on_each_member's_sign": {"agree": 3, "disagree": 0}, "on_each_pair's_order": {"agree": 3, "disagree": 0}, "mean_difference": -0.133, "mean_absolute_difference_as_percent_of_the_mean_size": 0.6, "mean_absolute_difference_in_changes_between_members_as_percent_of_their_mean_size": 2.4}}}, {"quantity": "the polar phase's e33, in C/m²", "methods_and_checks": ["DFT, for one domain at 0 K, from structures that the learned potential PET-MAD proposed. Each functional has its own relaxations. Signs are for an axis along the polarisation, as counted from the fluorite structure. This quantity wasn't checked against measurements in HfO2 or ZrO2."], "members": [{"member": "Hf0.5Zr0.5O2", "r²SCAN+rVV10": -1.5, "r²SCAN": -1.32, "PBEsol": -1.38, "LDA": -1.58, "HSE06": -1.25}, {"member": "HfO2", "r²SCAN+rVV10": -1.41, "r²SCAN": -1.27, "PBEsol": -1.31, "LDA": -1.45, "HSE06": -1.26}, {"member": "ZrO2", "r²SCAN+rVV10": -1.59, "r²SCAN": -1.38, "PBEsol": -1.46, "LDA": -1.7, "HSE06": -1.27}], "agreement": {"margin": 0.015, "all methods": {"on_each_member's_sign": {"agree": 3, "disagree": 0}, "on_each_pair's_order": {"agree": 1, "disagree": 0, "too_close_to_tell": 2}}, "r²SCAN against r²SCAN+rVV10": {"on_each_member's_sign": {"agree": 3, "disagree": 0}, "on_each_pair's_order": {"agree": 3, "disagree": 0}, "mean_difference": 0.177, "mean_absolute_difference_as_percent_of_the_mean_size": 11.8, "mean_absolute_difference_in_changes_between_members_as_percent_of_their_mean_size": 38.9}, "PBEsol against r²SCAN+rVV10": {"on_each_member's_sign": {"agree": 3, "disagree": 0}, "on_each_pair's_order": {"agree": 3, "disagree": 0}, "mean_difference": 0.117, "mean_absolute_difference_as_percent_of_the_mean_size": 7.8, "mean_absolute_difference_in_changes_between_members_as_percent_of_their_mean_size": 16.7}, "LDA against r²SCAN+rVV10": {"on_each_member's_sign": {"agree": 3, "disagree": 0}, "on_each_pair's_order": {"agree": 3, "disagree": 0}, "mean_difference": -0.0767, "mean_absolute_difference_as_percent_of_the_mean_size": 5.1, "mean_absolute_difference_in_changes_between_members_as_percent_of_their_mean_size": 38.9}, "HSE06 against r²SCAN+rVV10": {"on_each_member's_sign": {"agree": 3, "disagree": 0}, "on_each_pair's_order": {"agree": 1, "disagree": 0, "too_close_to_tell": 2}, "mean_difference": 0.24, "mean_absolute_difference_as_percent_of_the_mean_size": 16.0, "mean_absolute_difference_in_changes_between_members_as_percent_of_their_mean_size": 94.4}}}, {"quantity": "the polar phase's d33 with its plane clamped, in pm/V", "methods_and_checks": ["DFT, for one domain at 0 K, from structures that the learned potential PET-MAD proposed. Each functional has its own relaxations. Signs are for an axis along the polarisation, as counted from the fluorite structure. This quantity wasn't checked against measurements in HfO2 or ZrO2."], "members": [{"member": "Hf0.5Zr0.5O2", "r²SCAN+rVV10": -4.05, "r²SCAN": -3.52, "PBEsol": -3.84, "LDA": -4.26, "HSE06": -3.23}, {"member": "HfO2", "r²SCAN+rVV10": -3.64, "r²SCAN": -3.27, "PBEsol": -3.53, "LDA": -3.78, "HSE06": -3.17}, {"member": "ZrO2", "r²SCAN+rVV10": -4.4, "r²SCAN": -3.76, "PBEsol": -4.13, "LDA": -4.65, "HSE06": -3.32}], "agreement": {"margin": 0.05, "all methods": {"on_each_member's_sign": {"agree": 3, "disagree": 0}, "on_each_pair's_order": {"agree": 3, "disagree": 0}}, "r²SCAN against r²SCAN+rVV10": {"on_each_member's_sign": {"agree": 3, "disagree": 0}, "on_each_pair's_order": {"agree": 3, "disagree": 0}, "mean_difference": 0.513, "mean_absolute_difference_as_percent_of_the_mean_size": 12.7, "mean_absolute_difference_in_changes_between_members_as_percent_of_their_mean_size": 35.5}, "PBEsol against r²SCAN+rVV10": {"on_each_member's_sign": {"agree": 3, "disagree": 0}, "on_each_pair's_order": {"agree": 3, "disagree": 0}, "mean_difference": 0.197, "mean_absolute_difference_as_percent_of_the_mean_size": 4.9, "mean_absolute_difference_in_changes_between_members_as_percent_of_their_mean_size": 21.1}, "LDA against r²SCAN+rVV10": {"on_each_member's_sign": {"agree": 3, "disagree": 0}, "on_each_pair's_order": {"agree": 3, "disagree": 0}, "mean_difference": -0.2, "mean_absolute_difference_as_percent_of_the_mean_size": 5.0, "mean_absolute_difference_in_changes_between_members_as_percent_of_their_mean_size": 14.5}, "HSE06 against r²SCAN+rVV10": {"on_each_member's_sign": {"agree": 3, "disagree": 0}, "on_each_pair's_order": {"agree": 3, "disagree": 0}, "mean_difference": 0.79, "mean_absolute_difference_as_percent_of_the_mean_size": 19.6, "mean_absolute_difference_in_changes_between_members_as_percent_of_their_mean_size": 80.3}}}, {"quantity": "the tetragonal phase's mean static permittivity", "methods_and_checks": ["DFT, for one domain at 0 K, from structures that the learned potential PET-MAD proposed. Each functional has its own relaxations. Against measurements, the static permittivity of stress-free cells in r²SCAN+rVV10 had errors of −31 to +145% (8 values) in HfO2 and its alloys and −11 to +27% (6 values) in ZrO2 and its alloys."], "members": [{"member": "Hf0.5Zr0.5O2", "r²SCAN+rVV10": 47.1, "r²SCAN": 61.0, "PBEsol": 49.6, "LDA": 38.6, "HSE06": 51.7}, {"member": "HfO2", "note": "In r²SCAN and HSE06 the tetragonal cell has distorted with the cell's own period, and only 57% of the Hf and Zr that could have eight bonds keep them. That can halve its permittivity. The other methods are in a less distorted form.", "r²SCAN+rVV10": 63.1, "r²SCAN": 42.4, "PBEsol": 61.4, "LDA": 42.3, "HSE06": 38.2}, {"member": "ZrO2", "r²SCAN+rVV10": 41.3, "r²SCAN": 47.2, "PBEsol": 43.6, "LDA": 35.9, "HSE06": 44.1}], "agreement": {"margin": 0.4, "all methods": {"on_each_member's_sign": {"agree": 3, "disagree": 0}, "on_each_pair's_order": {"agree": 1, "disagree": 2}}, "r²SCAN against r²SCAN+rVV10": {"on_each_member's_sign": {"agree": 3, "disagree": 0}, "on_each_pair's_order": {"agree": 1, "disagree": 2}, "mean_difference": -0.3, "mean_absolute_difference_as_percent_of_the_mean_size": 26.7, "mean_absolute_difference_in_changes_between_members_as_percent_of_their_mean_size": 158.7}, "PBEsol against r²SCAN+rVV10": {"on_each_member's_sign": {"agree": 3, "disagree": 0}, "on_each_pair's_order": {"agree": 3, "disagree": 0}, "mean_difference": 1.03, "mean_absolute_difference_as_percent_of_the_mean_size": 4.3, "mean_absolute_difference_in_changes_between_members_as_percent_of_their_mean_size": 19.3}, "LDA against r²SCAN+rVV10": {"on_each_member's_sign": {"agree": 3, "disagree": 0}, "on_each_pair's_order": {"agree": 3, "disagree": 0}, "mean_difference": -11.6, "mean_absolute_difference_as_percent_of_the_mean_size": 22.9, "mean_absolute_difference_in_changes_between_members_as_percent_of_their_mean_size": 70.6}, "HSE06 against r²SCAN+rVV10": {"on_each_member's_sign": {"agree": 3, "disagree": 0}, "on_each_pair's_order": {"agree": 1, "disagree": 2}, "mean_difference": -5.83, "mean_absolute_difference_as_percent_of_the_mean_size": 21.3, "mean_absolute_difference_in_changes_between_members_as_percent_of_their_mean_size": 135.3}}}, {"quantity": "the monoclinic phase's mean static permittivity", "methods_and_checks": ["DFT, for one domain at 0 K, from structures that the learned potential PET-MAD proposed. Each functional has its own relaxations. Against measurements, the static permittivity of stress-free cells in r²SCAN+rVV10 had errors of −31 to +145% (8 values) in HfO2 and its alloys and −11 to +27% (6 values) in ZrO2 and its alloys."], "members": [{"member": "Hf0.5Zr0.5O2", "r²SCAN+rVV10": 18.2, "r²SCAN": 18.6, "PBEsol": 19.1, "LDA": 18.1, "HSE06": 17.9}, {"member": "HfO2", "r²SCAN+rVV10": 17.2, "r²SCAN": 17.6, "PBEsol": 18.2, "LDA": 17.3, "HSE06": 17.0}, {"member": "ZrO2", "r²SCAN+rVV10": 19.4, "r²SCAN": 19.8, "PBEsol": 20.3, "LDA": 19.1, "HSE06": 19.1}], "agreement": {"margin": 0.2, "all methods": {"on_each_member's_sign": {"agree": 3, "disagree": 0}, "on_each_pair's_order": {"agree": 3, "disagree": 0}}, "r²SCAN against r²SCAN+rVV10": {"on_each_member's_sign": {"agree": 3, "disagree": 0}, "on_each_pair's_order": {"agree": 3, "disagree": 0}, "mean_difference": 0.4, "mean_absolute_difference_as_percent_of_the_mean_size": 2.2, "mean_absolute_difference_in_changes_between_members_as_percent_of_their_mean_size": 0.0}, "PBEsol against r²SCAN+rVV10": {"on_each_member's_sign": {"agree": 3, "disagree": 0}, "on_each_pair's_order": {"agree": 3, "disagree": 0}, "mean_difference": 0.933, "mean_absolute_difference_as_percent_of_the_mean_size": 5.1, "mean_absolute_difference_in_changes_between_members_as_percent_of_their_mean_size": 4.5}, "LDA against r²SCAN+rVV10": {"on_each_member's_sign": {"agree": 3, "disagree": 0}, "on_each_pair's_order": {"agree": 3, "disagree": 0}, "mean_difference": -0.1, "mean_absolute_difference_as_percent_of_the_mean_size": 0.9, "mean_absolute_difference_in_changes_between_members_as_percent_of_their_mean_size": 18.2}, "HSE06 against r²SCAN+rVV10": {"on_each_member's_sign": {"agree": 3, "disagree": 0}, "on_each_pair's_order": {"agree": 3, "disagree": 0}, "mean_difference": -0.267, "mean_absolute_difference_as_percent_of_the_mean_size": 1.5, "mean_absolute_difference_in_changes_between_members_as_percent_of_their_mean_size": 4.5}}}]}